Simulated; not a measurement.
{"property": "formation energy and charge levels of a defect in a 2D semiconductor or insulator", "host": "monolayer MoSe₂ (2H)", "formula": "MoSe2", "defect": "Cu on a site of Se", "symbol": "Cu_Se", "series": ["Atoms on a site of Se, in monolayer MoSe₂, with what is put in changing", "Monolayers with Cu on the site of an anion, with the host changing"], "method": "Plane-wave PAW DFT in our DFT code, on a free-standing monolayer that repeats only in its plane, with no symmetry and no vibrations. r²SCAN+rVV10 made 61 rough relaxations in a cell of 48 sites at one k-point, from different sites, remade bonds, random moves and net spins, and from the lowest neutral shapes among 120 relaxations in the learned potential PET-MAD and in another. r²SCAN+rVV10 relaxed the lowest few at each charge in the main cell of 108 sites at Γ, and HSE06, which has no dispersion here, relaxed the lowest few of those, and each charge's shape at the next. r²SCAN+rVV10 also tried HSE06's lowest. rev-vdW-DF2 relaxed only r²SCAN+rVV10's lowest, or failing that HSE06's. Each of these three functionals has its own lattice, which is held. Forces were brought under 0.025 eV/Å. The charges from −2 to +2 were tried. The screened hybrid is a single point on HSE06's structure. It is r²SCAN with a share of exact exchange that follows the sheet's calculated screening, from 6% at short range to 100% at long range. Spin–orbit coupling is only in the values that name it, which are single points with any moment along the normal. Each listed charge's lowest state in the main cell was tested by our DFT code's search for lower electronic states. A charged cell is corrected to a lone defect by our own form of the dielectric-slab correction (after Komsa and others, Phys. Rev. X 4, 031044), with r²SCAN+rVV10's static polarisabilities and the far atoms' potentials. VASP 6.6.1 repeated r²SCAN+rVV10's structures as single points.", "lab_check_and_known_error": "This kind missed its lab check for levels, sites and ionisation energies, and passed it for the type of doping. The levels were measured by tunnelling in Mo and W dichalcogenides on substrates, while these sheets are free, and are themselves uncertain by 0.1 to 0.35 eV. With spin–orbit shifts added, HSE06's one-electron levels missed 21 measured depths by 0.30 eV on average (14% of the gap, against a mark of 10%), mostly by being shallower, and ordered 87% of clearly different pairs rightly. Its charge transition levels missed 12 by 0.29 eV (15%), the screened hybrid's by 0.27 (14%), and both ordered only 55% rightly. HSE06 had the measured type of doping in 24 of 26 cases, and the site, shape or spin in 10 of 14, some of them measured on thicker crystals, and two hosts' ionisation energies missed by 3% on average. Before doubtful measurements were set aside those were 25 of 29, 10 of 15 and, for three hosts, 6%. No formation energy was checked against a measurement. In r²SCAN+rVV10, and mostly in Mo and W dichalcogenides, a cell about twice as large moved formation energies and levels by 0.02 eV on average (under 1% of the mean energy or gap), though a shallow carrier's can move by 0.2. In that functional VASP repeated 49 formation energies to 0.02 eV on average (0.7% of their mean size), and 99 levels to under 0.01 eV (0.3% of the gap). In 59 cases from across this kind, a search with three times the starts found an HSE06 state that was over 0.1 eV lower (4% of a typical gap) at 10 of 195 charges, by up to 0.85 eV, though at none in a Mo or W dichalcogenide.", "definitions": "A defect counts as named while its guests stay near their sites and no other atom leaves its own by most of a bond. Other defects of the same atoms, such as swaps, weren't searched in full. Charge transition levels are thermodynamic, between the lowest shapes and spins found at each charge, and include the weakly screened energy of charging a sheet in vacuum. Of the band gaps, only the screened hybrid's and G₀W₀'s have that energy too, so a level just beyond another method's edge (a negative depth) can be inside a free sheet's gap. The screened hybrid's depths can be a few tenths of an eV too large, as its gap is mostly wider than G₀W₀'s and lacks spin–orbit coupling. A substrate or a dielectric would narrow the gap, and make donors and acceptors shallower. A carrier spreads over the cell if its mean weight on the outer half of the atoms is over 60% of that on all. A charge that is only such a carrier isn't counted, and a method that doesn't hold a charge has no value for its levels. A defect that is positive at mid-gap acts as a donor, and one that is negative as an acceptor, while a neutral one may still be a deep trap. There two charges are given where a level lies within 0.1 eV, and a neutral defect's spread carrier counts as given up. The screening length is 2π times the in-plane polarisability. One-electron levels are Kohn–Sham eigenvalues above that method's valence band, aligned by the far atoms with no charge correction. They're among the ten bands on either side of the last filled one, less those that spread over the cell. Without spin or spin–orbit coupling each holds two electrons. HSE06's solid reservoirs have r²SCAN+rVV10's cells, which are scaled to its own minimum unless they hold layers, chains or molecules. In a limit that is rich in one of the host's elements, the monolayer sets the other's, and no further compound is considered. A method in which the monolayer is unstable against its elements has no such limits. Heights count from the bent sheet, and nearest atoms are in Å from the defect's middle, with z along the normal. Moments are Hirshfeld's. A small v is a vacancy.", "notes": ["At the charge +2, r²SCAN+rVV10 didn't hold a further hole at the defect.", "In r²SCAN+rVV10 the level to the charge -2 lies well inside the conduction band, and isn't listed."], "host_values": {"lattice_constants_Å": {"HSE06": [3.281], "r²SCAN+rVV10": [3.304], "rev-vdW-DF2": [3.304]}, "bonds_in_HSE06_Å": {"Mo–Se": [2.51]}, "band_gap_eV": {"HSE06": 1.98, "screened hybrid": 2.44, "r²SCAN+rVV10": 1.57, "rev-vdW-DF2": 1.49, "r²SCAN+rVV10 with spin–orbit coupling": 1.46, "G₀W₀ from r²SCAN, on HSE06's structure": 2.18}, "valence_band_from_the_vacuum_eV": {"HSE06": -5.72, "screened hybrid": -5.99, "r²SCAN+rVV10": -5.58, "rev-vdW-DF2": -5.53, "r²SCAN+rVV10 with spin–orbit coupling": -5.48}, "static_screening_length_in_r²SCAN+rVV10_Å": 49.5, "carriers_trapped_by_the_perfect_sheet": {"about": "In the same cells and methods, the sheet with no defect was searched for a pair of holes or of electrons that traps itself, from joined atoms and broken bonds, and in HSE06 for a single carrier, from a few distortions. A positive depth means that they are lower trapped than in the band, and a negative one that the state is metastable. No barrier to trapping was calculated, and none of this was checked against a measurement.", "states": [{"carriers": "an electron", "structure_in_HSE06": "No bond is made or broken. The largest moment is 0.53 μB, on Mo.", "transition": "(0/-1)", "below_the_conduction_band_eV": {"HSE06": -0.29, "screened hybrid": -0.07}}]}, "formation_energy_eV_per_formula_unit": {"HSE06": -2.31, "r²SCAN+rVV10": -2.05, "rev-vdW-DF2": -1.85}}, "formation_energy_when_neutral_eV": {"from fcc Cu and solid Se (P3_121)": {"HSE06": 3.22, "r²SCAN+rVV10": 3.57, "rev-vdW-DF2": 3.26, "r²SCAN+rVV10 in VASP": 3.56}, "on the two limits": "They are lower bounds, since a guest's own compounds with the host's elements may form first, which can raise them by several eV.", "Mo-rich, with Cu from fcc Cu": {"HSE06": 2.06, "r²SCAN+rVV10": 2.55, "rev-vdW-DF2": 2.34}, "Se-rich, with Cu from fcc Cu": {"HSE06": 3.22, "r²SCAN+rVV10": 3.57, "rev-vdW-DF2": 3.26}}, "charge_with_the_Fermi_level_at_mid_gap": {"HSE06": "0", "screened hybrid": "0", "r²SCAN+rVV10": "0", "rev-vdW-DF2": "0"}, "charges_stable_within_the_gap": {"HSE06": [1, 0, -1], "screened hybrid": [1, 0, -1]}, "charge_transition_levels": [{"transition": "(+1/0)", "from_the_vacuum_eV": {"HSE06": -5.18, "screened hybrid": -5.18, "r²SCAN+rVV10": -5.2, "rev-vdW-DF2": -5.15, "r²SCAN+rVV10 with spin–orbit coupling": -5.2, "r²SCAN+rVV10 in VASP": -5.2}, "above_the_valence_band_eV": {"HSE06": 0.54, "screened hybrid": 0.81, "r²SCAN+rVV10": 0.38, "rev-vdW-DF2": 0.38, "r²SCAN+rVV10 with spin–orbit coupling": 0.28}, "below_the_conduction_band_eV": {"HSE06": 1.43, "screened hybrid": 1.63, "r²SCAN+rVV10": 1.19, "rev-vdW-DF2": 1.11, "r²SCAN+rVV10 with spin–orbit coupling": 1.18}}, {"transition": "(0/-1)", "from_the_vacuum_eV": {"HSE06": -4.35, "screened hybrid": -4.32, "r²SCAN+rVV10": -4.34, "rev-vdW-DF2": -4.28, "r²SCAN+rVV10 with spin–orbit coupling": -4.34, "r²SCAN+rVV10 in VASP": -4.34}, "above_the_valence_band_eV": {"HSE06": 1.37, "screened hybrid": 1.67, "r²SCAN+rVV10": 1.24, "rev-vdW-DF2": 1.26, "r²SCAN+rVV10 with spin–orbit coupling": 1.14}, "below_the_conduction_band_eV": {"HSE06": 0.6, "screened hybrid": 0.77, "r²SCAN+rVV10": 0.33, "rev-vdW-DF2": 0.24, "r²SCAN+rVV10 with spin–orbit coupling": 0.32}}], "agreement_of_the_methods": "HSE06, r²SCAN+rVV10 and rev-vdW-DF2 agree on the sign of the formation energy from the elements, and span 0.35 eV, or 10% of the largest. HSE06, screened hybrid, r²SCAN+rVV10 and rev-vdW-DF2 agree on its charge at mid-gap. From the vacuum, the 4 functionals' (+1/0) levels span 0.05 eV, or 3% of HSE06's gap. From the vacuum, the 4 functionals' (0/-1) levels span 0.07 eV, or 4% of HSE06's gap.", "states": [{"charge": 1, "method": "HSE06", "net_spin_μB": 0, "structure": "One Cu lies 0.21 Å outwards from a site of Se, with 3 Mo at 2.66 Å.", "Bader_charges_e": ["Cu +0.10"], "one_electron_levels_in_the_gap_eV": {"HSE06": ["1.23 (×2): empty, 64% on Mo, 26% on Se, 10% on Cu"], "r²SCAN+rVV10 with spin–orbit coupling": ["0.69 (×4): empty"]}, "charge_correction_eV": 0.75, "nearest_atoms": ["Cu 0.00 0.00 1.80", "Mo 0.00 -1.85 -0.11", "Mo -1.60 0.93 -0.11", "Mo 1.60 0.93 -0.11", "Se 1.60 -2.77 1.60", "Se 3.20 0.00 1.60", "Se -1.60 -2.77 1.60", "Se -1.60 2.77 1.60", "Se 1.60 2.77 1.60", "Se -3.20 0.00 1.60", "Se 0.00 0.00 -1.77"]}, {"charge": 0, "method": "HSE06", "net_spin_μB": 1, "structure": "One Cu lies 0.14 Å outwards and 0.08 Å sideways from a site of Se, with 3 Mo at 2.63 Å.", "largest_moments_μB": ["Mo 0.51", "Mo 0.48", "Mo -0.10", "Cu 0.08", "Mo -0.07"], "Bader_charges_e": ["Cu +0.07"], "one_electron_levels_in_the_gap_eV": {"HSE06": ["0.50: up, filled, 62% on Mo, 28% on Se, 10% on Cu", "1.43: up, empty, 66% on Mo, 24% on Se, 11% on Cu", "1.57: down, empty, 65% on Mo, 25% on Se, 11% on Cu", "1.69: down, empty, 63% on Mo, 27% on Se, 10% on Cu"], "r²SCAN+rVV10 with spin–orbit coupling": ["0.52: filled", "0.91: empty", "1.03: empty", "1.12: empty"]}, "nearest_atoms": ["Cu 0.00 0.00 1.73", "Mo 0.01 -1.90 -0.08", "Mo 1.67 0.83 -0.13", "Mo -1.67 0.83 -0.13", "Se -1.61 2.68 1.59", "Se 1.61 2.68 1.59", "Se -1.61 -2.83 1.60", "Se 1.62 -2.83 1.60", "Se 3.24 -0.09 1.61", "Se -3.23 -0.09 1.60", "Se 0.00 -0.06 -1.76"]}, {"charge": -1, "method": "HSE06", "net_spin_μB": 2, "structure": "One Cu lies 0.07 Å outwards from a site of Se, with 3 Mo at 2.61 Å.", "largest_moments_μB": ["Mo 0.64", "Mo 0.64", "Mo 0.64", "Cu 0.18", "Mo -0.12", "Mo -0.12", "Mo -0.12"], "Bader_charges_e": ["Cu +0.04"], "one_electron_levels_in_the_gap_eV": {"HSE06": ["0.68 (×2): up, filled, 63% on Mo, 25% on Se, 12% on Cu"], "r²SCAN+rVV10 with spin–orbit coupling": ["0.75 (×2): filled", "1.42 (×2): empty"]}, "charge_correction_eV": 0.7, "nearest_atoms": ["Cu 0.00 0.00 1.65", "Mo 1.65 0.96 -0.13", "Mo -0.01 -1.91 -0.13", "Mo -1.66 0.96 -0.13", "Se 3.21 0.00 1.59", "Se 1.60 -2.78 1.59", "Se 1.60 2.79 1.59", "Se -1.61 2.78 1.59", "Se -3.22 0.00 1.59", "Se -1.61 -2.78 1.59", "Se -0.01 0.00 -1.75"], "next_states_found": [{"higher_by_eV": {"HSE06": 0.18}, "net_spin_μB": 0, "structure": "One Cu lies 0.07 Å outwards from a site of Se, with 3 Mo at 2.59 (×2) and 2.64 Å. Its moments are opposed (a broken-symmetry state), so this isn't a true gap between multiplets."}, {"higher_by_eV": {"HSE06": 0.32}, "net_spin_μB": 0, "structure": "One Cu lies 0.08 Å outwards and 0.10 Å sideways from a site of Se, with 3 Mo at 2.60 Å."}]}], "run_times": ["r²SCAN+rVV10 single point in our DFT code (48 atoms): 16 s on 4 vCPUs (AMD EPYC).", "r²SCAN+rVV10 rough relaxations of the search, up to eight in turn, in our DFT code, 16 runs (48 atoms): 66 to 2,015 s each on 4 vCPUs (AMD EPYC, Intel Xeon).", "relaxations with a learned potential, and not DFT (48 atoms): 9 s on one shared H100.", "relaxations with the learned potential PET-MAD, and not DFT (48 atoms): 61 s on 16 vCPUs (Intel Xeon).", "r²SCAN+rVV10 single point in our DFT code, 5 runs (108 atoms): 37 to 168 s each on 16 vCPUs (AMD EPYC, Intel Xeon).", "r²SCAN+rVV10 relaxation in our DFT code, 8 runs (108 atoms): 97 to 391 s each on 16 vCPUs (AMD EPYC, Intel Xeon, Intel Xeon 6975P-C, Intel Xeon Platinum 8488C).", "HSE06 single point in our DFT code (108 atoms): 18 s on one H200.", "HSE06 relaxation in our DFT code, 5 runs (108 atoms): 247 to 1,027 s each on 16 vCPUs (AMD EPYC, AMD EPYC 9755, Intel Xeon, Intel Xeon 6975P-C).", "HSE06 search for a lower electronic state in our DFT code, 3 runs (108 atoms): 46 to 56 s each on one H100.", "r²SCAN+rVV10 search for a lower electronic state in our DFT code, 4 runs (108 atoms): 378 to 1,020 s each on 16 vCPUs (Intel Xeon).", "screened hybrid single point in our DFT code (108 atoms): 23 s on one H200.", "screened hybrid single point with a search for a lower electronic state in our DFT code, 3 runs (108 atoms): 46 to 111 s each on one H100.", "rev-vdW-DF2 single point in our DFT code (108 atoms): 30 s on 16 vCPUs (AMD EPYC).", "rev-vdW-DF2 relaxation with a search for a lower electronic state in our DFT code, 3 runs (108 atoms): 56 to 293 s each on 16 vCPUs (AMD EPYC, Intel Xeon).", "r²SCAN+rVV10 spin–orbit single point in our DFT code (108 atoms): 14 s on one H200.", "r²SCAN+rVV10 spin–orbit single point with a search for a lower electronic state in our DFT code, 3 runs (108 atoms): 23 to 49 s each on one H100."]}